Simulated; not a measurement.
{"formula": "NiCr3(PO4)6", "space_group": "P1", "property": "plasma frequency and Fermi velocity", "method": {"name": "r²SCAN+U (U = 2.4 eV on Ni and 1 eV on Cr)", "program": "The DFT code and BoltzTraP2 26.3.1", "known_error": "In our tests on 28 metals, its plasma frequencies missed the measured ones by 13% in the median and were mostly too high, most of all in the magnets Fe and FeSn, at 1.7 and 2.6 times the measured."}, "notes": ["BoltzTraP2 interpolated the bands from 794 irreducible k-points. The sums over the Fermi surface are at 300 K, without spin–orbit coupling. The plasma frequency is Drude's, unscreened. All electrons are taken to have one mean free path λ, which isn't calculated. Correlations that make electrons heavier are left out.", "These figures depend on the U, and this method can leave a real Mott insulator metallic.", "These are the figures of the magnetic order that is given, and can change much with that order.", "The remaining notes are on the crystal's structure and ground state.", "r²SCAN+U can choose the wrong magnetic order, or give one to a crystal that really has none.", "With a U, an order of the d orbitals can distort a crystal far more than it really does."], "caution": "Some of these results are doubtful; see the notes after them.", "structure": {"cell": {"a": 8.146, "b": 8.156, "c": 8.529, "alpha": 61.63, "beta": 61.58, "gamma": 60.09}, "sites": [["Ni", "1a", 0, 0, 0], ["Cr", "1a", 0.2194, 0.2121, 0.3529], ["Cr", "1a", 0.4905, 0.494, 0.5196], ["Cr", "1a", 0.7118, 0.7061, 0.874], ["P", "1a", 0.1051, 0.8209, 0.6929], ["P", "1a", 0.3216, 0.6056, 0.1839], ["P", "1a", 0.382, 0.1021, 0.6925], ["P", "1a", 0.6077, 0.8856, 0.1866], ["P", "1a", 0.8233, 0.3785, 0.6916], ["P", "1a", 0.8872, 0.3214, 0.1851], ["O", "1a", 0.0927, 0.2423, 0.2111], ["O", "1a", 0.1348, 0.8279, 0.8531], ["O", "1a", 0.1643, 0.9751, 0.5067], ["O", "1a", 0.1754, 0.8172, 0.1534], ["O", "1a", 0.1801, 0.1401, 0.8464], ["O", "1a", 0.2471, 0.4574, 0.2015], ["O", "1a", 0.2515, 0.6138, 0.6732], ["O", "1a", 0.3521, 0.1598, 0.5041], ["O", "1a", 0.3548, 0.5401, 0.3715], ["O", "1a", 0.4597, 0.0951, 0.1979], ["O", "1a", 0.4625, 0.2477, 0.6721], ["O", "1a", 0.5273, 0.5762, 0.032], ["O", "1a", 0.5326, 0.8922, 0.7279], ["O", "1a", 0.5398, 0.733, 0.3732], ["O", "1a", 0.5844, 0.8659, 0.0282], ["O", "1a", 0.6173, 0.4576, 0.6722], ["O", "1a", 0.7296, 0.3592, 0.369], ["O", "1a", 0.8166, 0.856, 0.1611], ["O", "1a", 0.8269, 0.1823, 0.853], ["O", "1a", 0.8398, 0.532, 0.7331], ["O", "1a", 0.8593, 0.1666, 0.1596], ["O", "1a", 0.8813, 0.5173, 0.0259], ["O", "1a", 0.8951, 0.8394, 0.7269], ["O", "1a", 0.9823, 0.3536, 0.5059]], "relaxed_in": "r²SCAN+U (U = 2.4 eV on Ni and 1 eV on Cr)", "starting_structure": "a calculated one from the Alexandria database"}, "values": {"plasma_frequency_eV": 0.37, "rms_fermi_velocity_1e5_m_per_s": 0.67, "resistivity_times_mean_free_path_1e-16_ohm_m2": 263, "lowest_plasma_frequency_eV": 0.32, "highest_plasma_frequency_eV": 0.44, "resistivity_times_mean_free_path_along_best_axis_1e-16_ohm_m2": 204, "resistivity_times_mean_free_path_along_worst_axis_1e-16_ohm_m2": 344, "spin_polarisation_of_current_percent": 100}, "ground_state": {"method": "r²SCAN+U", "program": "dft", "energy_above_hull_meV_per_atom": 123, "magnetic_order": "ferromagnetic"}, "notes_on_the_results": {"notes": ["The plasma frequency is 0.44 eV at 16° from [11−1], 0.36 at 13° from [1−1−1] and 0.32 at 7° from [1−11], with a root mean square of 0.37.", "The resistivity times λ is 204 × 10⁻¹⁶ Ω m² at 15° from b, 278 at 16° from [10−1] and 344 at 10° from [1−11], with a harmonic mean of 263.", "The mean plasma frequency is 0.37 eV for the majority spin and 0.00 eV for the minority spin, which add in squares. In these sums the two spins have 0.14 and 0.00 states per eV and atom. With one relaxation time, the current's spin polarisation is 100%, in favour of the majority spin.", "In this method it has few carriers, whose number rests on a slight overlap of the bands, so these figures are only rough.", "The remaining notes are on the crystal's structure and ground state.", "The crystal's relaxation began in space group R3 with 34 atoms in the primitive cell, and didn't keep that symmetry.", "The crystal comes out as a metal with its U, which suits insulators: a U favours moments, and an order of charges or orbitals that would open a gap can be missed."]}, "run_times": {"this_property": ["r²SCAN+U single point with band energies, 7 runs (34 atoms, 6×6×6 k-mesh, spin-polarised): from 3.4 min (bands at 112 k-points) to 4.5 min (bands at 320 k-points) on 16 vCPUs (AMD EPYC), summing to 28 min.", "BoltzTraP2, band interpolation and Boltzmann transport, 3 runs (34 atoms): from 3 s (13 bands, 112 irreducible k-points) to 5 s (12 bands, 794 irreducible k-points) on 4 vCPUs (Intel Xeon), summing to 11 s.", "Together these used 7.5 vCPU-hours."]}}